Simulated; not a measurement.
{"formula": "ZnGeO3", "space_group": "R-3", "property": "pair of antisites", "of": {"defect": "Ge and Zn on each other's sites", "charge": 0}, "method": {"name": "r²SCAN supercell, relaxed in a fixed cell", "program": "dft", "known_error": "It wasn't checked against measurement; in seven tests a larger cell changed it by up to 0.34 eV, and may change it by more where the two atoms aren't neighbours or leave their sites."}, "notes": ["Two nearby atoms of unlike elements, from among Ge and Zn, were exchanged in a supercell of 130 atoms that repeats every 11.3 Å, and all atoms were relaxed in the fixed cell.", "Only the neutral defect was calculated, though in a crystal with a gap a charged one may cost less.", "The remaining notes are on the crystal's structure and ground state.", "The gap in r²SCAN is typically 20 to 30% too narrow, by our tests."], "caution": "The crystal's structure or ground state is in some doubt; see the notes after the results.", "structure": {"cell": {"a": 4.966, "c": 13.852}, "sites": [["Zn", "6c", 0, 0, 0.1326], ["Ge", "6c", 0, 0, 0.3437], ["O", "18f", 0.015, 0.3765, 0.9237]], "relaxed_in": "r²SCAN", "starting_structure": "a calculated one from the Materials Project"}, "values": {"energy_to_exchange_two_nearby_atoms_eV": 1.68}, "ground_state": {"method": "r²SCAN", "program": "dft", "energy_above_hull_meV_per_atom": 16, "magnetic_order": "none"}, "notes_on_the_results": {"notes": ["The cheapest pair is Ge–Zn (2.92 Å), whose exchange takes 1.68 eV.", "The mean distance to the atoms that were nearest to each site goes from 1.90 to 2.11 Å with Zn on Ge's site (6 O, which end at 1.92 to 2.31 Å) and from 1.99 to 1.96 Å with Ge on Zn's site (3 O).", "The crystal's gap in r²SCAN is 3.19 eV, and the swap leaves 4.0 electrons in it, about 0.4 eV above the valence band. Further filled levels lie up to about 0.2 eV above the valence band.", "A learned potential (PET-OMat) gave DFT its first guesses, and found no other low minimum by pushing the atoms around this pair, leaving aside any in which it goes back. Also relaxed: Ge–Zn (3.33 Å), 0.50 eV higher.", "The remaining notes are on the crystal's structure and ground state.", "Learned potentials relaxed some other structures of this formula and put them higher, and DFT didn't calculate them, so one may still be lower."]}, "run_times": {"this_property": ["The learned potential PET-OMat, relaxations of a supercell with an antisite pair (130 atoms, 2 defect positions): 60 s on 16 vCPUs (AMD EPYC).", "r²SCAN relaxation in a fixed cell, 3 runs (130 atoms, 2×2×2 k-mesh): from 41 s (4 steps) to 77 s (6 steps) on 16 vCPUs (AMD EPYC), summing to 3.2 min.", "r²SCAN single point, 5 runs (130 atoms): from 39 s to 84 s (both of those: 2×2×2 k-mesh, spin-polarised) on 16 vCPUs (AMD EPYC), summing to 5.2 min.", "r²SCAN single point, 2 runs (10 atoms): 11 s (104 k-points) and 23 s (351 k-points) on 4 vCPUs (Intel Xeon 6975P-C).", "Together these used 2.6 vCPU-hours.", "Its runs, timed or not, include those on the perfect crystal."]}}